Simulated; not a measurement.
{"formula": "Li4HfGeO6", "space_group": "C2", "property": "effective masses", "method": {"name": "r²SCAN without spin–orbit coupling or phonons, as the bare bands' conductivity masses, averaged over each edge's carriers at 300 K", "program": "The DFT code and BoltzTraP2 26.3.1", "known_error": "In our tests against HSE06 with spin–orbit coupling, r²SCAN's mean masses were 8% off for the electrons of 12 semiconductors and 13% off for the holes of nine, which were mostly too light."}, "notes": ["A carrier's mass is the harmonic mean over directions.", "The distance to the next band is the least at one k-point, among the states within 0.1 eV of the edge.", "Coordinates of k are in the reciprocal axes of the conventional cell.", "The remaining notes are on the crystal's structure and ground state.", "The gap in r²SCAN is typically 20 to 30% too narrow, by our tests."], "values": {"electron_mass_mₑ": 0.7, "electron_masses_by_direction_mₑ": {"along b": 0.54, "normal to the bc plane": 0.56, "along c": 1.6}, "electron_density_of_states_mass_mₑ": 0.75, "effective_density_of_conduction_states_at_300_K_per_cm3": 1.6e+19, "conduction_bottom_at": "Γ", "distance_to_the_next_conduction_band_eV": 2.04, "hole_mass_mₑ": 2.9, "hole_masses_by_direction_mₑ": {"at 7° from the normal to the ab plane": 1.7, "at 7° from a": 3.0, "along b": 8.8}, "hole_density_of_states_mass_mₑ": 7.4, "effective_density_of_valence_states_at_300_K_per_cm3": 5.1e+20, "valence_top_at": "zone-boundary point k = (0, 1, 0)", "distance_to_the_next_valence_band_eV": 0.01}, "structure": {"cell": {"a": 5.144, "b": 8.989, "c": 5.107, "beta": 108.67}, "sites": [["Li", "2a", 0, 0, 0], ["Li", "2a", 0, 0.3021, 0], ["Li", "2a", 0, 0.6227, 0], ["Li", "2b", 0, 0.4723, 0.5], ["Hf", "2b", 0, 0.8068, 0.5], ["Ge", "2b", 0, 0.1398, 0.5], ["O", "4c", 0.2171, 0.9837, 0.7301], ["O", "4c", 0.233, 0.1446, 0.2741], ["O", "4c", 0.2332, 0.2866, 0.7282]], "relaxed_in": "r²SCAN", "starting_structure": "a calculated one from the Open Quantum Materials Database"}, "ground_state": {"method": "r²SCAN", "program": "dft", "energy_above_hull_meV_per_atom": 47, "magnetic_order": "none"}, "run_times": {"this_property": ["r²SCAN single point with band energies, 5 runs (12 atoms, 100 k-points): from 7 s (bands at 150 k-points) to 23 s (bands at 320 k-points) on 16 vCPUs (Intel Xeon), summing to 70 s.", "BoltzTraP2, band interpolation and Boltzmann transport (12 atoms, 5 bands, 668 irreducible k-points): 10 s on 4 vCPUs (AMD EPYC).", "Together these used 19 vCPU-minutes."]}}